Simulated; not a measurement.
{"formula": "Bi4Ge3O12", "space_group": "I-43d", "property": "the elastic constants, and the bulk, shear and Young's moduli, in HSE06", "method": {"name": "small strains in HSE06, starting from the crystal as relaxed in HSE06", "program": "dft", "run_in": "HSE06", "as_run": ["The DFT code strained the relaxed crystal in HSE06. Its stresses are corrected for a coarse k-mesh by runs of r²SCAN."], "in_general": "The crystal is relaxed in HSE06, with D3 dispersion if its ground state is in HSE06+D3 or has layers, chains or molecules, and strained slightly along each independent direction, in its magnetic order. Each cell's atoms are relaxed on a coarse k-mesh, and r²SCAN's change of stress on a fine one corrects for that, except in magnetic, correlated or nearly gapless insulators. The moduli are Hill's means at 0 K. The DFT code relaxes the crystal and each strained cell's atoms, and gives the stresses. Our own scripts combine them and fit the constants."}, "notes": ["The DFT code strained the relaxed crystal in HSE06. Its stresses are corrected for a coarse k-mesh by runs of r²SCAN."], "structure": {"cell": {"a": 10.606}, "sites": [["Bi", "16c", 0.0899, 0.0899, 0.0899], ["Ge", "12a", 0.375, 0, 0.25], ["O", "48e", 0.0382, 0.1225, 0.6811]], "relaxed_in": "HSE06", "starting_structure": "a measured one from the Crystallography Open Database"}, "values": {"bulk_modulus_in_HSE06_in_GPa": 50, "shear_modulus_in_HSE06_in_GPa": 44, "Young's_modulus_in_HSE06_in_GPa": 101}, "notes_on_the_results": {"notes": ["Elastic constants in GPa (atoms relaxed under strains of about 1%): C₁₁ = 109, C₁₂ = 20.0, C₄₄ = 43.1.", "A polycrystal, by Hill's mean: bulk modulus 49.6 GPa, shear modulus 43.6 GPa, Young's modulus 101 GPa, Poisson's ratio 0.16.", "Held at HSE06's lattice and not its own, and with its atoms relaxed, r²SCAN gives a bulk modulus of 50.5 GPa and a shear modulus of 43.6 GPa."]}, "run_times": {"this_calculation": ["r²SCAN relaxation in a fixed cell for the elastic constants, 3 runs (38 atoms, 32 k-points): from 76 s to 1.8 min (both of those: 6 steps) on 16 vCPUs, summing to 4.5 min.", "HSE06 relaxation in a fixed cell for the elastic constants, 2 runs (38 atoms, 2×2×2 k-mesh): 15 min (5 steps) and 18 min (4 steps) on 16 vCPUs (AMD EPYC).", "r²SCAN single point for the elastic constants, 4 runs (38 atoms): from 13 s (2×2×2 k-mesh) to 87 s (32 k-points) on 4 vCPUs, summing to 2.9 min.", "Together these used 10 vCPU-hours."]}}